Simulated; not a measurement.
{"formula": "BaCuO2", "space_group": "C2/m", "property": "altermagnetism and spin splitting", "method": {"name": "r²SCAN+U (U = 3 eV on Cu)", "program": "dft", "known_error": "Its classing of a given order agreed with a second analysis for all 137 antiferromagnets in our tests, so it is as sure as the calculated order and structure."}, "notes": ["The remaining notes are on the crystal's structure and ground state.", "In our tests on ten oxides and oxychlorides of divalent Cu, the gap in r²SCAN with a U missed measured ones by 0.4 eV on average, and was from 1.0 too narrow to 0.4 too wide.", "r²SCAN+U can choose the wrong magnetic order, or give one to a crystal that really has none.", "With a U, an order of the d orbitals can distort a crystal far more than it really does."], "values": {"is_altermagnet": false, "largest_spin_moment_within_a_sphere_μB": 0.45}, "structure": {"cell": {"a": 7.306, "b": 4.106, "c": 6.419, "beta": 113.91}, "sites": [["Ba", "2a", 0, 0, 0], ["Cu", "2d", 0, 0.5, 0.5], ["O", "4i", 0.4073, 0, 0.2056]], "relaxed_in": "r²SCAN+U (U = 3 eV on Cu)", "starting_structure": "a calculated one from the Alexandria database"}, "ground_state": {"method": "r²SCAN+U", "program": "dft", "energy_above_hull_meV_per_atom": 214, "magnetic_order": "antiferromagnetic"}, "notes_on_the_results": {"notes": ["In the calculated order, spins are opposed in all of the Cu–Cu pairs at 4.11 Å and in half at 4.19 Å. The real crystal's pattern can be another.", "It isn't an altermagnet, since a translation takes one spin's atoms to the other's, which makes the two spins' bands the same at every k-point. None of the orders that were searched is one.", "The remaining notes are on the crystal's structure and ground state.", "The crystal's relaxation began in space group R-3m with 4 atoms in the primitive cell, and didn't keep that symmetry.", "The crystal lies 214 meV per atom above another structure of this formula, one from the Materials Project in space group Cmcm."]}}